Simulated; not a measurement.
{"material": "amorphous B₀.₅Ba₀.₅O₀.₉₁N₀.₂₃ on GaN", "family": "amorphous insulators on GaN and silicon carbide", "design": {"channel": "GaN", "host": "Ba", "guest": "B", "share": 0.5, "nitrogen": 0.2}, "what": "one periodic stack of amorphous B₀.₅Ba₀.₅O₀.₉₁N₀.₂₃ and GaN(0001), with two interfaces", "formula": "Ba28Ga120B28H18N134O58", "method": "Quenched from the melt with the learned potential PET-MAD, and partly relaxed in r²SCAN with the channel's inner planes held. The barriers use this stack's line-up, HSE06 edges for the channel, and dielectric-dependent PBE0 edges for the vibrating glass. The channel is two mirrored halves, whose backs are capped with hydrogen and face each other across a gap.", "check_against_measurements": {"summary": "Barriers for holes were compared with 18 photoemission values from three groups, mostly of simple oxides on GaN. A change of insulator within one group's values was 0.63 eV off, against 1.03 eV for predicting no change, but among the metal oxides alone it was hardly better than predicting no change. Barriers for electrons failed the same check (1.6 eV off, no better than no change), and oxynitrides, the interface's own dipole and the other properties are unchecked.", "properties": {"barrier for holes": {"bar": "missed, with an error in a change of 0.63 eV, where 0.5 was allowed and predicting no change gives 1.03", "least_change_taken_as_resolved": "0.65 eV"}}, "failed": {"barrier for electrons": "an error in a change of 1.63 eV, against a bar of 0.50 and 1.60 for predicting no change"}}, "known_limit": "Against 12 measured cases on GaN and SiC, ten of this method's conduction edges were within about 0.8 eV, as often high as low. MgO's was about 3 eV too low, and that of an oxide of Al and Ti 1.5 eV too high. So a change in the barrier for electrons between insulators was no better than predicting none.", "caveats": ["By our own rule, a cell is partly crystallised if its cations' strongest Bragg peak is over half a perfect crystal's. Glassy ones have 0.15 to 0.4 of it, and some lie between.", "The hybrid's gaps of these glasses can miss those of real films by about 2 eV either way. Silica's is 9.9 eV against a measured 8.9 (Afanas'ev and Stesmans, 2000), and MgO's barriers on GaN are 2.3 eV for holes and 0.1 for electrons, against a measured 1.2 and 2.8 (Supardan and colleagues, 2019)."], "quench_ps": 13.8, "partly_crystallised": false, "strongest_bragg_peak_of_the_cations": 0.144, "barriers_ev": {"electrons": 1.428, "holes": 0.739}, "r2scan_gap_at_one_k_point_ev": 0.574, "largest_force_left_ev_angstrom": 0.268, "structure_from_learned_potential": {"lattice_angstrom": [[9.567, 5.524, 0.0], [-9.567, 5.524, 0.0], [0.0, 0.0, 52.475]], "sites_fractional": [["Ga", 0.0046, 0.5051, 0.5332], ["Ga", 0.1629, 0.837, 0.5369], ["Ga", 0.9962, 0.9969, 0.5373], ["Ga", 0.1688, 0.3349, 0.5324], ["Ga", 0.3341, 0.668, 0.5344], ["Ga", 0.3342, 0.1654, 0.5272], ["Ga", 0.4946, 0.5002, 0.535], ["Ga", 0.6676, 0.8432, 0.5393], ["Ga", 0.5035, 0.0093, 0.5336], ["Ga", 0.6697, 0.3331, 0.5353], ["Ga", 0.8368, 0.6735, 0.536], ["Ga", 0.844, 0.1758, 0.5336], ["N", 0.1703, 0.6741, 0.5231], ["N", 0.3313, 0.9977, 0.5214], ["N", 0.1653, 0.165, 0.5228], ["N", 0.3346, 0.503, 0.5208], ["N", 0.5001, 0.8383, 0.5239], ["N", 0.5026, 0.3361, 0.5232], ["N", 0.6647, 0.6695, 0.5254], ["N", 0.8348, 0.0034, 0.5235], ["N", 0.674, 0.1711, 0.5221], ["N", 0.8334, 0.5033, 0.5239], ["N", 0.9987, 0.8352, 0.5216], ["N", 0.0055, 0.3397, 0.5201], ["Ga", 0.1676, 0.6683, 0.4855], ["Ga", 0.3323, 0.9966, 0.4842], ["Ga", 0.1635, 0.1655, 0.4845], ["Ga", 0.3336, 0.5008, 0.4844], ["Ga", 0.5009, 0.8336, 0.4859], ["Ga", 0.5026, 0.3361, 0.4846], ["Ga", 0.6673, 0.6683, 0.4865], ["Ga", 0.8333, 0.9996, 0.486], ["Ga", 0.6682, 0.1673, 0.485], ["Ga", 0.8337, 0.5013, 0.4857], ["Ga", 0.0001, 0.8337, 0.4853], ["Ga", 0.0001, 0.334, 0.4839], ["N", 0.0, 0.5, 0.473], ["N", 0.1667, 0.8333, 0.473], ["N", 0.0, 0.0, 0.473], ["N", 0.1667, 0.3333, 0.473], ["N", 0.3333, 0.6667, 0.473], ["N", 0.3333, 0.1667, 0.473], ["N", 0.5, 0.5, 0.473], ["N", 0.6667, 0.8333, 0.473], ["N", 0.5, 0.0, 0.473], ["N", 0.6667, 0.3333, 0.473], ["N", 0.8333, 0.6667, 0.473], ["N", 0.8333, 0.1667, 0.473], ["Ga", 0.0, 0.5, 0.4357], ["Ga", 0.1667, 0.8333, 0.4357], ["Ga", 0.0, 0.0, 0.4357], ["Ga", 0.1667, 0.3333, 0.4357], ["Ga", 0.3333, 0.6667, 0.4357], ["Ga", 0.3333, 0.1667, 0.4357], ["Ga", 0.5, 0.5, 0.4357], ["Ga", 0.6667, 0.8333, 0.4357], ["Ga", 0.5, 0.0, 0.4357], ["Ga", 0.6667, 0.3333, 0.4357], ["Ga", 0.8333, 0.6667, 0.4357], ["Ga", 0.8333, 0.1667, 0.4357], ["N", 0.1667, 0.6667, 0.4235], ["N", 0.3333, 1.0, 0.4235], ["N", 0.1667, 0.1667, 0.4235], ["N", 0.3333, 0.5, 0.4235], ["N", 0.5, 0.8333, 0.4235], ["N", 0.5, 0.3333, 0.4235], ["N", 0.6667, 0.6667, 0.4235], ["N", 0.8333, 1.0, 0.4235], ["N", 0.6667, 0.1667, 0.4235], ["N", 0.8333, 0.5, 0.4235], ["N", 0.0, 0.8333, 0.4235], ["N", 1.0, 0.3333, 0.4235], ["Ga", 0.1667, 0.6667, 0.3862], ["Ga", 0.3333, 1.0, 0.3862], ["Ga", 0.1667, 0.1667, 0.3862], ["Ga", 0.3333, 0.5, 0.3862], ["Ga", 0.5, 0.8333, 0.3862], ["Ga", 0.5, 0.3333, 0.3862], ["Ga", 0.6667, 0.6667, 0.3862], ["Ga", 0.8333, 1.0, 0.3862], ["Ga", 0.6667, 0.1667, 0.3862], ["Ga", 0.8333, 0.5, 0.3862], ["Ga", 0.0, 0.8333, 0.3862], ["Ga", 1.0, 0.3333, 0.3862], ["N", 0.0, 0.5, 0.374], ["N", 0.1667, 0.8333, 0.374], ["N", 0.0, 0.0, 0.374], ["N", 0.1667, 0.3333, 0.374], ["N", 0.3333, 0.6667, 0.374], ["N", 0.3333, 0.1667, 0.374], ["N", 0.5, 0.5, 0.374], ["N", 0.6667, 0.8333, 0.374], ["N", 0.5, 0.0, 0.374], ["N", 0.6667, 0.3333, 0.374], ["N", 0.8333, 0.6667, 0.374], ["N", 0.8333, 0.1667, 0.374], ["Ga", 0.0, 0.5, 0.3367], ["Ga", 0.1667, 0.8333, 0.3367], ["Ga", 0.0, 0.0, 0.3367], ["Ga", 0.1667, 0.3333, 0.3367], ["Ga", 0.3333, 0.6667, 0.3367], ["Ga", 0.3333, 0.1667, 0.3367], ["Ga", 0.5, 0.5, 0.3367], ["Ga", 0.6667, 0.8333, 0.3367], ["Ga", 0.5, 0.0, 0.3367], ["Ga", 0.6667, 0.3333, 0.3367], ["Ga", 0.8333, 0.6667, 0.3367], ["Ga", 0.8333, 0.1667, 0.3367], ["N", 0.1667, 0.6667, 0.3245], ["N", 0.3333, 1.0, 0.3245], ["N", 0.1667, 0.1667, 0.3245], ["N", 0.3333, 0.5, 0.3245], ["N", 0.5, 0.8333, 0.3245], ["N", 0.5, 0.3333, 0.3245], ["N", 0.6667, 0.6667, 0.3245], ["N", 0.8333, 1.0, 0.3245], ["N", 0.6667, 0.1667, 0.3245], ["N", 0.8333, 0.5, 0.3245], ["N", 0.0, 0.8333, 0.3245], ["N", 1.0, 0.3333, 0.3245], ["H", 0.3333, 1.0, 0.3051], ["H", 0.1667, 0.1667, 0.3051], ["H", 0.3333, 0.5, 0.3051], ["H", 0.5, 0.8333, 0.3051], ["H", 0.6667, 0.6667, 0.3051], ["H", 0.6667, 0.1667, 0.3051], ["H", 0.8333, 0.5, 0.3051], ["H", 0.0, 0.8333, 0.3051], ["H", 1.0, 0.3333, 0.3051], ["Ga", 0.012, 0.5015, 0.9984], ["Ga", 0.168, 0.8318, 0.0011], ["Ga", 0.0005, 0.0018, 0.0017], ["Ga", 0.1582, 0.3295, 0.0014], ["Ga", 0.347, 0.6523, 0.9978], ["Ga", 0.3383, 0.1662, 0.0001], ["Ga", 0.4875, 0.5101, 0.9988], ["Ga", 0.6655, 0.8339, 0.9951], ["Ga", 0.4929, 0.9976, 0.9996], ["Ga", 0.6689, 0.3372, 0.9999], ["Ga", 0.8365, 0.6705, 0.002], ["Ga", 0.8261, 0.171, 0.0011], ["N", 0.1782, 0.6684, 0.0105], ["N", 0.3305, 0.999, 0.0131], ["N", 0.1698, 0.1669, 0.0115], ["N", 0.3204, 0.4877, 0.0153], ["N", 0.5014, 0.834, 0.0105], ["N", 0.5023, 0.3432, 0.0101], ["N", 0.6681, 0.6706, 0.0111], ["N", 0.8322, 0.0036, 0.0108], ["N", 0.6571, 0.1657, 0.0124], ["N", 0.8414, 0.5031, 0.0108], ["N", 0.0021, 0.8353, 0.0139], ["N", 0.9936, 0.3315, 0.0133], ["Ga", 0.1691, 0.6665, 0.0485], ["Ga", 0.3332, 0.9997, 0.0499], ["Ga", 0.1677, 0.1673, 0.0494], ["Ga", 0.3321, 0.4992, 0.0508], ["Ga", 0.5003, 0.833, 0.0483], ["Ga", 0.5005, 0.3358, 0.0486], ["Ga", 0.6664, 0.6678, 0.0487], ["Ga", 0.832, 0.9996, 0.0487], ["Ga", 0.6649, 0.1661, 0.0496], ["Ga", 0.8353, 0.5004, 0.049], ["Ga", 0.0006, 0.8337, 0.0504], ["Ga", 0.9995, 0.3336, 0.0499], ["N", 0.0, 0.5, 0.0617], ["N", 0.1667, 0.8333, 0.0617], ["N", 0.0, 0.0, 0.0617], ["N", 0.1667, 0.3333, 0.0617], ["N", 0.3333, 0.6667, 0.0617], ["N", 0.3333, 0.1667, 0.0617], ["N", 0.5, 0.5, 0.0617], ["N", 0.6667, 0.8333, 0.0617], ["N", 0.5, 0.0, 0.0617], ["N", 0.6667, 0.3333, 0.0617], ["N", 0.8333, 0.6667, 0.0617], ["N", 0.8333, 0.1667, 0.0617], ["Ga", 0.0, 0.5, 0.099], ["Ga", 0.1667, 0.8333, 0.099], ["Ga", 0.0, 0.0, 0.099], ["Ga", 0.1667, 0.3333, 0.099], ["Ga", 0.3333, 0.6667, 0.099], ["Ga", 0.3333, 0.1667, 0.099], ["Ga", 0.5, 0.5, 0.099], ["Ga", 0.6667, 0.8333, 0.099], ["Ga", 0.5, 0.0, 0.099], ["Ga", 0.6667, 0.3333, 0.099], ["Ga", 0.8333, 0.6667, 0.099], ["Ga", 0.8333, 0.1667, 0.099], ["N", 0.1667, 0.6667, 0.1112], ["N", 0.3333, 1.0, 0.1112], ["N", 0.1667, 0.1667, 0.1112], ["N", 0.3333, 0.5, 0.1112], ["N", 0.5, 0.8333, 0.1112], ["N", 0.5, 0.3333, 0.1112], ["N", 0.6667, 0.6667, 0.1112], ["N", 0.8333, 1.0, 0.1112], ["N", 0.6667, 0.1667, 0.1112], ["N", 0.8333, 0.5, 0.1112], ["N", 0.0, 0.8333, 0.1112], ["N", 1.0, 0.3333, 0.1112], ["Ga", 0.1667, 0.6667, 0.1485], ["Ga", 0.3333, 1.0, 0.1485], ["Ga", 0.1667, 0.1667, 0.1485], ["Ga", 0.3333, 0.5, 0.1485], ["Ga", 0.5, 0.8333, 0.1485], ["Ga", 0.5, 0.3333, 0.1485], ["Ga", 0.6667, 0.6667, 0.1485], ["Ga", 0.8333, 1.0, 0.1485], ["Ga", 0.6667, 0.1667, 0.1485], ["Ga", 0.8333, 0.5, 0.1485], ["Ga", 0.0, 0.8333, 0.1485], ["Ga", 1.0, 0.3333, 0.1485], ["N", 0.0, 0.5, 0.1607], ["N", 0.1667, 0.8333, 0.1607], ["N", 0.0, 0.0, 0.1607], ["N", 0.1667, 0.3333, 0.1607], ["N", 0.3333, 0.6667, 0.1607], ["N", 0.3333, 0.1667, 0.1607], ["N", 0.5, 0.5, 0.1607], ["N", 0.6667, 0.8333, 0.1607], ["N", 0.5, 0.0, 0.1607], ["N", 0.6667, 0.3333, 0.1607], ["N", 0.8333, 0.6667, 0.1607], ["N", 0.8333, 0.1667, 0.1607], ["Ga", 0.0, 0.5, 0.198], ["Ga", 0.1667, 0.8333, 0.198], ["Ga", 0.0, 0.0, 0.198], ["Ga", 0.1667, 0.3333, 0.198], ["Ga", 0.3333, 0.6667, 0.198], ["Ga", 0.3333, 0.1667, 0.198], ["Ga", 0.5, 0.5, 0.198], ["Ga", 0.6667, 0.8333, 0.198], ["Ga", 0.5, 0.0, 0.198], ["Ga", 0.6667, 0.3333, 0.198], ["Ga", 0.8333, 0.6667, 0.198], ["Ga", 0.8333, 0.1667, 0.198], ["N", 0.1667, 0.6667, 0.2102], ["N", 0.3333, 1.0, 0.2102], ["N", 0.1667, 0.1667, 0.2102], ["N", 0.3333, 0.5, 0.2102], ["N", 0.5, 0.8333, 0.2102], ["N", 0.5, 0.3333, 0.2102], ["N", 0.6667, 0.6667, 0.2102], ["N", 0.8333, 1.0, 0.2102], ["N", 0.6667, 0.1667, 0.2102], ["N", 0.8333, 0.5, 0.2102], ["N", 0.0, 0.8333, 0.2102], ["N", 1.0, 0.3333, 0.2102], ["H", 0.3333, 1.0, 0.2296], ["H", 0.1667, 0.1667, 0.2296], ["H", 0.3333, 0.5, 0.2296], ["H", 0.5, 0.8333, 0.2296], ["H", 0.6667, 0.6667, 0.2296], ["H", 0.6667, 0.1667, 0.2296], ["H", 0.8333, 0.5, 0.2296], ["H", 0.0, 0.8333, 0.2296], ["H", 1.0, 0.3333, 0.2296], ["B", 0.5095, 0.9106, 0.7098], ["O", 0.4696, 0.0169, 0.7102], ["O", 0.8561, 0.3271, 0.6432], ["B", 0.8239, 0.3912, 0.9078], ["O", 0.6945, 0.8757, 0.6426], ["O", 0.9131, 0.2332, 0.5675], ["N", 0.5249, 0.3117, 0.827], ["O", 0.6636, 0.8671, 0.5732], ["O", 0.3915, 0.803, 0.7839], ["Ba", 0.6049, 0.7011, 0.6875], ["Ba", 0.8691, 0.0619, 0.9359], ["O", 0.6952, 0.5253, 0.6728], ["Ba", 0.8696, 0.5077, 0.7028], ["B", 0.625, 0.5089, 0.6501], ["Ba", 0.3857, 0.8324, 0.8389], ["B", 0.9723, 0.8377, 0.7066], ["O", 0.0668, 0.5025, 0.9646], ["N", 0.1396, 0.852, 0.5725], ["O", 0.7904, 0.2912, 0.9273], ["B", 0.2743, 0.4619, 0.8231], ["B", 0.5934, 0.7729, 0.8852], ["Ba", 0.58, 0.4551, 0.771], ["Ba", 0.872, 0.492, 0.6044], ["N", 0.3749, 0.4317, 0.8214], ["O", 0.8541, 0.3556, 0.8844], ["O", 0.8096, 0.2083, 0.9666], ["Ba", 0.268, 0.7967, 0.6679], ["O", 0.3454, 0.026, 0.9271], ["O", 0.9883, 0.2074, 0.7191], ["O", 0.6984, 0.35, 0.9641], ["O", 0.199, 0.9068, 0.8411], ["O", 0.6269, 0.1486, 0.6042], ["N", 0.1702, 0.3643, 0.5696], ["B", 0.3844, 0.0535, 0.9519], ["O", 0.7826, 0.2038, 0.7618], ["O", 0.0274, 0.4808, 0.568], ["N", 0.5976, 0.8923, 0.883], ["Ba", 0.4527, 0.7856, 0.9381], ["O", 0.4071, 0.7758, 0.7069], ["B", 0.3088, 0.4885, 0.5704], ["Ba", 0.2482, 0.4352, 0.6548], ["N", 0.0769, 0.0452, 0.8996], ["O", 0.0716, 0.5523, 0.6418], ["O", 0.973, 0.7442, 0.8573], ["O", 0.1201, 0.3136, 0.9663], ["O", 0.6648, 0.3106, 0.5704], ["Ba", 0.9921, 0.9152, 0.8169], ["B", 0.4449, 0.3647, 0.8254], ["O", 0.5536, 0.9706, 0.657], ["Ba", 0.8156, 0.9915, 0.7493], ["B", 0.584, 0.1516, 0.7155], ["O", 0.8261, 0.5145, 0.9112], ["B", 0.0203, 0.3288, 0.7263], ["N", 0.094, 0.0813, 0.7739], ["Ba", 0.5625, 0.2077, 0.6488], ["N", 0.4463, 0.5965, 0.97], ["O", 0.6841, 0.8794, 0.9611], ["Ba", 0.3572, 0.0984, 0.8785], ["Ba", 0.8208, 0.1253, 0.6762], ["O", 0.4227, 0.4639, 0.5695], ["O", 0.7551, 0.7174, 0.7964], ["N", 0.5868, 0.649, 0.8903], ["Ba", 0.5982, 0.6615, 0.6041], ["Ba", 0.3583, 0.8667, 0.5995], ["O", 0.0522, 0.4476, 0.7354], ["Ba", 0.0632, 0.7887, 0.9136], ["B", 0.1173, 0.7947, 0.8578], ["O", 0.4443, 0.7506, 0.6354], ["Ba", 0.2539, 0.247, 0.9327], ["B", 0.0027, 0.8434, 0.9662], ["Ba", 0.6498, 0.5486, 0.9419], ["B", 0.6059, 0.2403, 0.8307], ["B", 0.0363, 0.0649, 0.8773], ["N", 0.1837, 0.7441, 0.8752], ["O", 0.9965, 0.0895, 0.8556], ["O", 0.2953, 0.0128, 0.6363], ["O", 0.6786, 0.2329, 0.6984], ["O", 0.3646, 0.1532, 0.9653], ["O", 0.1471, 0.3379, 0.7796], ["Ba", 0.7707, 0.1231, 0.8568], ["B", 0.5171, 0.8375, 0.7885], ["O", 0.6465, 0.9511, 0.7128], ["O", 0.8734, 0.7208, 0.9661], ["O", 0.8673, 0.8581, 0.7093], ["O", 0.102, 0.1875, 0.6325], ["O", 0.4506, 0.9897, 0.9645], ["Ba", 0.2669, 0.0721, 0.7356], ["B", 0.7193, 0.272, 0.7526], ["O", 0.6637, 0.4742, 0.6276], ["O", 0.3373, 0.6255, 0.5698], ["O", 0.5886, 0.6867, 0.7641], ["O", 0.7467, 0.313, 0.8259], ["B", 0.5994, 0.1763, 0.5806], ["N", 0.451, 0.3746, 0.8951], ["B", 0.1091, 0.419, 0.9526], ["O", 0.1222, 0.8339, 0.9662], ["B", 0.3504, 0.3548, 0.7108], ["O", 0.1404, 0.4293, 0.9272], ["O", 0.0102, 0.409, 0.6789], ["O", 0.877, 0.7068, 0.5715], ["B", 0.9781, 0.4305, 0.6542], ["O", 0.3595, 0.4758, 0.7015], ["O", 0.1898, 0.5043, 0.8282], ["B", 0.003, 0.8401, 0.5733], ["Ba", 0.9549, 0.4059, 0.788], ["Ba", 0.1299, 0.4916, 0.8812], ["O", 0.7742, 0.4133, 0.7552], ["Ba", 0.2329, 0.1582, 0.5962], ["B", 0.5069, 0.5081, 0.8909], ["Ba", 0.8354, 0.0605, 0.6041], ["N", 0.6428, 0.8658, 0.7969], ["O", 0.5414, 0.1121, 0.8426], ["O", 0.5111, 0.529, 0.6492], ["B", 0.6628, 0.7507, 0.7862], ["B", 0.0367, 0.3615, 0.5693], ["B", 0.5643, 0.8666, 0.6446], ["Ba", 0.1363, 0.0462, 0.6642], ["B", 0.7659, 0.2868, 0.9535], ["O", 0.2987, 0.2342, 0.6963], ["B", 0.1248, 0.2118, 0.7764], ["Ba", 0.759, 0.5171, 0.8611], ["N", 0.999, 0.9697, 0.573], ["Ba", 0.3349, 0.5872, 0.743], ["O", 0.5844, 0.194, 0.7408], ["O", 0.4928, 0.066, 0.5665], ["O", 0.0104, 0.9726, 0.9657], ["O", 0.3879, 0.3546, 0.7364], ["N", 0.0822, 0.8241, 0.7028]]}, "structure_after_r2scan": {"lattice_angstrom": [[9.567, 5.524, 0.0], [-9.567, 5.524, 0.0], [0.0, 0.0, 52.475]], "sites_fractional": [["Ga", 0.0044, 0.5037, 0.5337], ["Ga", 0.1637, 0.836, 0.5378], ["Ga", 0.9935, 0.9938, 0.5384], ["Ga", 0.1682, 0.3323, 0.5325], ["Ga", 0.3337, 0.6664, 0.5346], ["Ga", 0.3335, 0.1633, 0.528], ["Ga", 0.4948, 0.4992, 0.535], ["Ga", 0.6662, 0.8404, 0.5397], ["Ga", 0.504, 0.0082, 0.5339], ["Ga", 0.6699, 0.3322, 0.5354], ["Ga", 0.8387, 0.6727, 0.5366], ["Ga", 0.8431, 0.1738, 0.5338], ["N", 0.1698, 0.672, 0.5231], ["N", 0.3326, 0.9969, 0.5216], ["N", 0.1646, 0.1627, 0.523], ["N", 0.3341, 0.5011, 0.5208], ["N", 0.4994, 0.8367, 0.5238], ["N", 0.5022, 0.3348, 0.5232], ["N", 0.6656, 0.6681, 0.5255], ["N", 0.8333, 0.0014, 0.5237], ["N", 0.6739, 0.1703, 0.522], ["N", 0.8338, 0.502, 0.5238], ["N", 0.9995, 0.8345, 0.5219], ["N", 0.0054, 0.3381, 0.5202], ["Ga", 0.1675, 0.6682, 0.4858], ["Ga", 0.3323, 0.9965, 0.4845], ["Ga", 0.1634, 0.1649, 0.4849], ["Ga", 0.3334, 0.5007, 0.4845], ["Ga", 0.5008, 0.8335, 0.4861], ["Ga", 0.5022, 0.3357, 0.4849], ["Ga", 0.6677, 0.6683, 0.4869], ["Ga", 0.8332, 0.9992, 0.4864], ["Ga", 0.6682, 0.167, 0.4851], ["Ga", 0.8339, 0.5015, 0.4859], ["Ga", 0.0002, 0.8338, 0.4858], ["Ga", 0.0001, 0.3339, 0.4842], ["N", 0.0, 0.5, 0.473], ["N", 0.1667, 0.8333, 0.473], ["N", 0.0, 0.0, 0.473], ["N", 0.1667, 0.3333, 0.473], ["N", 0.3333, 0.6667, 0.473], ["N", 0.3333, 0.1667, 0.473], ["N", 0.5, 0.5, 0.473], ["N", 0.6667, 0.8333, 0.473], ["N", 0.5, 0.0, 0.473], ["N", 0.6667, 0.3333, 0.473], ["N", 0.8333, 0.6667, 0.473], ["N", 0.8333, 0.1667, 0.473], ["Ga", 0.0, 0.5, 0.4357], ["Ga", 0.1667, 0.8333, 0.4357], ["Ga", 0.0, 0.0, 0.4357], ["Ga", 0.1667, 0.3333, 0.4357], ["Ga", 0.3333, 0.6667, 0.4357], ["Ga", 0.3333, 0.1667, 0.4357], ["Ga", 0.5, 0.5, 0.4357], ["Ga", 0.6667, 0.8333, 0.4357], ["Ga", 0.5, 0.0, 0.4357], ["Ga", 0.6667, 0.3333, 0.4357], ["Ga", 0.8333, 0.6667, 0.4357], ["Ga", 0.8333, 0.1667, 0.4357], ["N", 0.1667, 0.6667, 0.4235], ["N", 0.3333, 1.0, 0.4235], ["N", 0.1667, 0.1667, 0.4235], ["N", 0.3333, 0.5, 0.4235], ["N", 0.5, 0.8333, 0.4235], ["N", 0.5, 0.3333, 0.4235], ["N", 0.6667, 0.6667, 0.4235], ["N", 0.8333, 1.0, 0.4235], ["N", 0.6667, 0.1667, 0.4235], ["N", 0.8333, 0.5, 0.4235], ["N", 0.0, 0.8333, 0.4235], ["N", 1.0, 0.3333, 0.4235], ["Ga", 0.1667, 0.6667, 0.3862], ["Ga", 0.3333, 1.0, 0.3862], ["Ga", 0.1667, 0.1667, 0.3862], ["Ga", 0.3333, 0.5, 0.3862], ["Ga", 0.5, 0.8333, 0.3862], ["Ga", 0.5, 0.3333, 0.3862], ["Ga", 0.6667, 0.6667, 0.3862], ["Ga", 0.8333, 1.0, 0.3862], ["Ga", 0.6667, 0.1667, 0.3862], ["Ga", 0.8333, 0.5, 0.3862], ["Ga", 0.0, 0.8333, 0.3862], ["Ga", 1.0, 0.3333, 0.3862], ["N", 0.0, 0.5, 0.374], ["N", 0.1667, 0.8333, 0.374], ["N", 0.0, 0.0, 0.374], ["N", 0.1667, 0.3333, 0.374], ["N", 0.3333, 0.6667, 0.374], ["N", 0.3333, 0.1667, 0.374], ["N", 0.5, 0.5, 0.374], ["N", 0.6667, 0.8333, 0.374], ["N", 0.5, 0.0, 0.374], ["N", 0.6667, 0.3333, 0.374], ["N", 0.8333, 0.6667, 0.374], ["N", 0.8333, 0.1667, 0.374], ["Ga", 0.0, 0.5, 0.3367], ["Ga", 0.1667, 0.8333, 0.3367], ["Ga", 0.0, 0.0, 0.3367], ["Ga", 0.1667, 0.3333, 0.3367], ["Ga", 0.3333, 0.6667, 0.3367], ["Ga", 0.3333, 0.1667, 0.3367], ["Ga", 0.5, 0.5, 0.3367], ["Ga", 0.6667, 0.8333, 0.3367], ["Ga", 0.5, 0.0, 0.3367], ["Ga", 0.6667, 0.3333, 0.3367], ["Ga", 0.8333, 0.6667, 0.3367], ["Ga", 0.8333, 0.1667, 0.3367], ["N", 0.1667, 0.6667, 0.3245], ["N", 0.3333, 1.0, 0.3245], ["N", 0.1667, 0.1667, 0.3245], ["N", 0.3333, 0.5, 0.3245], ["N", 0.5, 0.8333, 0.3245], ["N", 0.5, 0.3333, 0.3245], ["N", 0.6667, 0.6667, 0.3245], ["N", 0.8333, 1.0, 0.3245], ["N", 0.6667, 0.1667, 0.3245], ["N", 0.8333, 0.5, 0.3245], ["N", 0.0, 0.8333, 0.3245], ["N", 1.0, 0.3333, 0.3245], ["H", 0.3333, 1.0, 0.3051], ["H", 0.1667, 0.1667, 0.3051], ["H", 0.3333, 0.5, 0.3051], ["H", 0.5, 0.8333, 0.3051], ["H", 0.6667, 0.6667, 0.3051], ["H", 0.6667, 0.1667, 0.3051], ["H", 0.8333, 0.5, 0.3051], ["H", 0.0, 0.8333, 0.3051], ["H", 1.0, 0.3333, 0.3051], ["Ga", 0.0114, 0.5012, 0.9983], ["Ga", 0.1664, 0.8316, 0.0009], ["Ga", 0.9997, 0.0017, 0.0014], ["Ga", 0.158, 0.3294, 0.0012], ["Ga", 0.3459, 0.651, 0.9979], ["Ga", 0.3384, 0.1658, 0.0001], ["Ga", 0.4854, 0.509, 0.9988], ["Ga", 0.6643, 0.8332, 0.9953], ["Ga", 0.4919, 0.9963, 0.9996], ["Ga", 0.6689, 0.3356, 0.9998], ["Ga", 0.8352, 0.6696, 0.0016], ["Ga", 0.8258, 0.1703, 0.0007], ["N", 0.1769, 0.6682, 0.0105], ["N", 0.3295, 0.9982, 0.0131], ["N", 0.1695, 0.1664, 0.0113], ["N", 0.3193, 0.4869, 0.0155], ["N", 0.5001, 0.8328, 0.0107], ["N", 0.5026, 0.3421, 0.0102], ["N", 0.6671, 0.6694, 0.0111], ["N", 0.8318, 0.0033, 0.0107], ["N", 0.6569, 0.1647, 0.0124], ["N", 0.8409, 0.5027, 0.0107], ["N", 0.0005, 0.8347, 0.0138], ["N", 0.9932, 0.3312, 0.0131], ["Ga", 0.1691, 0.6665, 0.0484], ["Ga", 0.333, 0.9996, 0.0498], ["Ga", 0.1676, 0.1673, 0.0493], ["Ga", 0.3318, 0.499, 0.0509], ["Ga", 0.5001, 0.8329, 0.0483], ["Ga", 0.5006, 0.3358, 0.0486], ["Ga", 0.6664, 0.6678, 0.0487], ["Ga", 0.8319, 0.9997, 0.0487], ["Ga", 0.6649, 0.1659, 0.0495], ["Ga", 0.8353, 0.5005, 0.0489], ["Ga", 0.0003, 0.8336, 0.0503], ["Ga", 0.9994, 0.3335, 0.0498], ["N", 0.0, 0.5, 0.0617], ["N", 0.1667, 0.8333, 0.0617], ["N", 0.0, 0.0, 0.0617], ["N", 0.1667, 0.3333, 0.0617], ["N", 0.3333, 0.6667, 0.0617], ["N", 0.3333, 0.1667, 0.0617], ["N", 0.5, 0.5, 0.0617], ["N", 0.6667, 0.8333, 0.0617], ["N", 0.5, 0.0, 0.0617], ["N", 0.6667, 0.3333, 0.0617], ["N", 0.8333, 0.6667, 0.0617], ["N", 0.8333, 0.1667, 0.0617], ["Ga", 0.0, 0.5, 0.099], ["Ga", 0.1667, 0.8333, 0.099], ["Ga", 0.0, 0.0, 0.099], ["Ga", 0.1667, 0.3333, 0.099], ["Ga", 0.3333, 0.6667, 0.099], ["Ga", 0.3333, 0.1667, 0.099], ["Ga", 0.5, 0.5, 0.099], ["Ga", 0.6667, 0.8333, 0.099], ["Ga", 0.5, 0.0, 0.099], ["Ga", 0.6667, 0.3333, 0.099], ["Ga", 0.8333, 0.6667, 0.099], ["Ga", 0.8333, 0.1667, 0.099], ["N", 0.1667, 0.6667, 0.1112], ["N", 0.3333, 1.0, 0.1112], ["N", 0.1667, 0.1667, 0.1112], ["N", 0.3333, 0.5, 0.1112], ["N", 0.5, 0.8333, 0.1112], ["N", 0.5, 0.3333, 0.1112], ["N", 0.6667, 0.6667, 0.1112], ["N", 0.8333, 1.0, 0.1112], ["N", 0.6667, 0.1667, 0.1112], ["N", 0.8333, 0.5, 0.1112], ["N", 0.0, 0.8333, 0.1112], ["N", 1.0, 0.3333, 0.1112], ["Ga", 0.1667, 0.6667, 0.1485], ["Ga", 0.3333, 1.0, 0.1485], ["Ga", 0.1667, 0.1667, 0.1485], ["Ga", 0.3333, 0.5, 0.1485], ["Ga", 0.5, 0.8333, 0.1485], ["Ga", 0.5, 0.3333, 0.1485], ["Ga", 0.6667, 0.6667, 0.1485], ["Ga", 0.8333, 1.0, 0.1485], ["Ga", 0.6667, 0.1667, 0.1485], ["Ga", 0.8333, 0.5, 0.1485], ["Ga", 0.0, 0.8333, 0.1485], ["Ga", 1.0, 0.3333, 0.1485], ["N", 0.0, 0.5, 0.1607], ["N", 0.1667, 0.8333, 0.1607], ["N", 0.0, 0.0, 0.1607], ["N", 0.1667, 0.3333, 0.1607], ["N", 0.3333, 0.6667, 0.1607], ["N", 0.3333, 0.1667, 0.1607], ["N", 0.5, 0.5, 0.1607], ["N", 0.6667, 0.8333, 0.1607], ["N", 0.5, 0.0, 0.1607], ["N", 0.6667, 0.3333, 0.1607], ["N", 0.8333, 0.6667, 0.1607], ["N", 0.8333, 0.1667, 0.1607], ["Ga", 0.0, 0.5, 0.198], ["Ga", 0.1667, 0.8333, 0.198], ["Ga", 0.0, 0.0, 0.198], ["Ga", 0.1667, 0.3333, 0.198], ["Ga", 0.3333, 0.6667, 0.198], ["Ga", 0.3333, 0.1667, 0.198], ["Ga", 0.5, 0.5, 0.198], ["Ga", 0.6667, 0.8333, 0.198], ["Ga", 0.5, 0.0, 0.198], ["Ga", 0.6667, 0.3333, 0.198], ["Ga", 0.8333, 0.6667, 0.198], ["Ga", 0.8333, 0.1667, 0.198], ["N", 0.1667, 0.6667, 0.2102], ["N", 0.3333, 1.0, 0.2102], ["N", 0.1667, 0.1667, 0.2102], ["N", 0.3333, 0.5, 0.2102], ["N", 0.5, 0.8333, 0.2102], ["N", 0.5, 0.3333, 0.2102], ["N", 0.6667, 0.6667, 0.2102], ["N", 0.8333, 1.0, 0.2102], ["N", 0.6667, 0.1667, 0.2102], ["N", 0.8333, 0.5, 0.2102], ["N", 0.0, 0.8333, 0.2102], ["N", 1.0, 0.3333, 0.2102], ["H", 0.3333, 1.0, 0.2296], ["H", 0.1667, 0.1667, 0.2296], ["H", 0.3333, 0.5, 0.2296], ["H", 0.5, 0.8333, 0.2296], ["H", 0.6667, 0.6667, 0.2296], ["H", 0.6667, 0.1667, 0.2296], ["H", 0.8333, 0.5, 0.2296], ["H", 0.0, 0.8333, 0.2296], ["H", 1.0, 0.3333, 0.2296], ["B", 0.5084, 0.8873, 0.7113], ["O", 0.4663, 0.9914, 0.7109], ["O", 0.8515, 0.3234, 0.6462], ["B", 0.8206, 0.3899, 0.9079], ["O", 0.6939, 0.8618, 0.6435], ["O", 0.9112, 0.2271, 0.5676], ["N", 0.5079, 0.2818, 0.8308], ["O", 0.6499, 0.8572, 0.5734], ["O", 0.4302, 0.7968, 0.7886], ["Ba", 0.6017, 0.6824, 0.6878], ["Ba", 0.8477, 0.0457, 0.9341], ["O", 0.6885, 0.5052, 0.6727], ["Ba", 0.8545, 0.484, 0.7045], ["B", 0.6188, 0.4927, 0.6501], ["Ba", 0.3849, 0.8195, 0.8397], ["B", 0.9689, 0.8132, 0.7097], ["O", 0.0653, 0.5023, 0.9644], ["N", 0.1465, 0.8569, 0.5728], ["O", 0.7891, 0.2885, 0.9269], ["B", 0.2581, 0.4351, 0.8244], ["B", 0.5932, 0.7744, 0.8897], ["Ba", 0.5724, 0.4131, 0.7753], ["Ba", 0.8702, 0.4809, 0.6056], ["N", 0.3546, 0.399, 0.8256], ["O", 0.8578, 0.3599, 0.8845], ["O", 0.807, 0.2029, 0.9661], ["Ba", 0.2704, 0.7839, 0.6694], ["O", 0.3442, 0.0235, 0.9274], ["O", 0.9867, 0.1878, 0.7198], ["O", 0.697, 0.3461, 0.964], ["O", 0.1953, 0.8854, 0.8414], ["O", 0.6331, 0.154, 0.6045], ["N", 0.1686, 0.359, 0.5696], ["B", 0.3835, 0.0513, 0.9522], ["O", 0.7789, 0.1752, 0.7637], ["O", 0.024, 0.4743, 0.5681], ["N", 0.6392, 0.9085, 0.8916], ["Ba", 0.4395, 0.7739, 0.9386], ["O", 0.4071, 0.7514, 0.7089], ["B", 0.306, 0.485, 0.5704], ["Ba", 0.2411, 0.4152, 0.6572], ["N", 0.0696, 0.0285, 0.9005], ["O", 0.0732, 0.5422, 0.6436], ["O", 0.9756, 0.7253, 0.8606], ["O", 0.1209, 0.3148, 0.9662], ["O", 0.6656, 0.3102, 0.5702], ["Ba", 0.9796, 0.8906, 0.8193], ["B", 0.4263, 0.3337, 0.8293], ["O", 0.5563, 0.9623, 0.6571], ["Ba", 0.8158, 0.9653, 0.7505], ["B", 0.5794, 0.1255, 0.7169], ["O", 0.8136, 0.5084, 0.9113], ["B", 0.0231, 0.3082, 0.7281], ["N", 0.0859, 0.052, 0.7756], ["Ba", 0.5605, 0.1975, 0.6495], ["N", 0.439, 0.5898, 0.9701], ["O", 0.676, 0.871, 0.9612], ["Ba", 0.3526, 0.0873, 0.8792], ["Ba", 0.8197, 0.1139, 0.6765], ["O", 0.4223, 0.4641, 0.5691], ["O", 0.7518, 0.6637, 0.802], ["N", 0.532, 0.6338, 0.8907], ["Ba", 0.5957, 0.6524, 0.605], ["Ba", 0.3565, 0.8587, 0.5998], ["O", 0.0588, 0.4251, 0.7384], ["Ba", 0.0566, 0.7721, 0.9145], ["B", 0.1207, 0.7802, 0.8598], ["O", 0.4433, 0.7396, 0.6366], ["Ba", 0.2424, 0.2326, 0.9332], ["B", 0.9985, 0.8424, 0.966], ["Ba", 0.6382, 0.5363, 0.9422], ["B", 0.5972, 0.2187, 0.8327], ["B", 0.0263, 0.0449, 0.8782], ["N", 0.1962, 0.7415, 0.8775], ["O", 0.9858, 0.0661, 0.8563], ["O", 0.2932, 0.9977, 0.637], ["O", 0.6726, 0.2121, 0.7001], ["O", 0.3649, 0.1526, 0.9653], ["O", 0.1388, 0.3068, 0.7842], ["Ba", 0.7781, 0.1227, 0.8598], ["B", 0.554, 0.8231, 0.7928], ["O", 0.6464, 0.9303, 0.7137], ["O", 0.8696, 0.7188, 0.9656], ["O", 0.8499, 0.8058, 0.7138], ["O", 0.0917, 0.1701, 0.6348], ["O", 0.448, 0.9862, 0.9647], ["Ba", 0.2675, 0.0514, 0.7374], ["B", 0.7145, 0.2412, 0.754], ["O", 0.6606, 0.4655, 0.6273], ["O", 0.3315, 0.6209, 0.5697], ["O", 0.5964, 0.6529, 0.7686], ["O", 0.7353, 0.2972, 0.8263], ["B", 0.602, 0.1763, 0.5809], ["N", 0.4526, 0.3663, 0.8963], ["B", 0.1132, 0.4219, 0.9528], ["O", 0.1188, 0.8339, 0.9663], ["B", 0.3518, 0.3341, 0.7131], ["O", 0.1521, 0.4389, 0.9278], ["O", 0.0091, 0.4017, 0.6812], ["O", 0.8832, 0.7024, 0.5715], ["B", 0.9768, 0.4241, 0.6565], ["O", 0.362, 0.4557, 0.7038], ["O", 0.1819, 0.4896, 0.8281], ["B", 0.0075, 0.8419, 0.5736], ["Ba", 0.9487, 0.382, 0.7894], ["Ba", 0.1367, 0.4887, 0.8821], ["O", 0.7688, 0.3831, 0.7558], ["Ba", 0.2225, 0.1349, 0.5969], ["B", 0.4844, 0.4955, 0.8921], ["Ba", 0.8343, 0.0476, 0.6039], ["N", 0.6796, 0.8446, 0.7998], ["O", 0.5422, 0.0904, 0.8445], ["O", 0.502, 0.5082, 0.6497], ["B", 0.6756, 0.7133, 0.7904], ["B", 0.0346, 0.3555, 0.5695], ["B", 0.5646, 0.8555, 0.6454], ["Ba", 0.1351, 0.028, 0.6654], ["B", 0.764, 0.2828, 0.9533], ["O", 0.2975, 0.2128, 0.6988], ["B", 0.1169, 0.1816, 0.7799], ["Ba", 0.7463, 0.5069, 0.8607], ["N", 0.9877, 0.9635, 0.5737], ["Ba", 0.3453, 0.5647, 0.7457], ["O", 0.5788, 0.1608, 0.7427], ["O", 0.4972, 0.0637, 0.567], ["O", 0.0053, 0.9711, 0.9655], ["O", 0.3904, 0.3343, 0.7387], ["N", 0.0892, 0.8225, 0.7046]]}, "definitions": "The barrier for holes is the channel's valence edge less the insulator's, and that for electrons is the insulator's conduction edge less the channel's. By our own rule, the glass's valence edge passes over one filled level for every 20 anions, which in oxides usually puts it 0.2 to 0.7 eV under the highest, and with nitrogen can put it further. Its conduction edge passes over up to as many empty levels that are spread over fewer than ten atoms.", "run_times": ["r²SCAN and HSE06 on the channel's crystal (4 atoms): 11 s on 16 vCPUs (Intel Xeon).", "melt, quench and vibrations of the glass with PET-MAD, 6 runs (111 atoms): 1,633 to 2,477 s each on 4 vCPUs (AMD EPYC).", "r²SCAN relaxation of the glass in the DFT code, 6 runs (111 atoms): 252 to 804 s each on 16 vCPUs (AMD EPYC, Intel Xeon).", "levels of the glass in the DFT code, once with HSE06 and twice with dielectric-dependent PBE0, 6 runs (111 atoms): 382 to 798 s each on 16 vCPUs (Intel Xeon).", "melt and quench of the insulator on the channel with PET-MAD, 10 runs (296 atoms): 1,240 to 1,896 s each on 16 vCPUs (AMD EPYC).", "r²SCAN relaxation of the stack in the DFT code, 10 runs (386 atoms): 571 to 1,729 s each on 16 vCPUs (AMD EPYC, Intel Xeon)."]}